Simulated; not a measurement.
{"formula": "RbNa2PtF8", "space_group": "P2/m", "property": "band gap", "method": {"name": "HSE06, without phonons or spin–orbit coupling", "program": "dft", "known_error": "We have no test on such magnets, and in our tests on 44 magnetic insulators of 3d metals HSE06 missed the measured gap by 0.7 eV on average."}, "notes": ["Whether the gap is direct is judged in the zone of the magnetic cell, which is twice as large as the crystal's primitive cell and folds its bands.", "HSE06 with spin–orbit coupling isn't set up here for magnets.", "Spin–orbit coupling, which is left out, may change this gap.", "The remaining notes are on the crystal's structure and ground state.", "The ground state's two gaps alone don't show whether spin–orbit coupling has inverted the bands.", "r²SCAN can choose the wrong magnetic order, or give one to a crystal that really has none."], "values": {"band_gap_eV": 2.49, "gap_type": "indirect", "least_direct_gap_eV": 2.54, "band_gap_with_spin_orbit_eV": null, "sizes_of_the_largest_moments_within_atomic_spheres_μB": {"F": 0.48}}, "structure": {"cell": {"a": 4.979, "b": 7.709, "c": 4.962, "beta": 91.18}, "sites": [["Rb", "1a", 0, 0, 0], ["Na", "2l", 0.5, 0.2814, 0.5], ["Pt", "1b", 0, 0.5, 0], ["F", "2m", 0.3048, 0, 0.4826], ["F", "2n", 0.2438, 0.5, 0.3116], ["F", "4o", 0.216, 0.3164, 0.8452]], "relaxed_in": "r²SCAN", "starting_structure": "a calculated one from the Alexandria database"}, "ground_state": {"method": "r²SCAN", "program": "dft", "energy_above_hull_meV_per_atom": 40, "band_gap_eV": 0.52, "band_gap_with_spin_orbit_eV": 0.28, "magnetic_order": "antiferromagnetic"}, "run_times": {"this_property": ["HSE06 single point with band energies (24 atoms, 3×3×3 k-mesh, bands at 8 k-points, spin-polarised): 98 s on 16 vCPUs (Intel Xeon)."]}}